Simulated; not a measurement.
{"property": "the formation energy of a kink in a step, from a kinked vicinal face", "crystal": "fcc Cu", "terrace": "(100)", "step": "the step along [011]", "kinked_faces": "(11 -2 1)", "series": ["Kinks in the step along [011] on Cu(100), by the kinks' spacing", "Kinks every 3 periods in the step along [011] between the (100) terraces of fcc crystals, by the crystal"], "method": "Plane-wave PAW DFT in VASP 6.6.1, in r²SCAN+rVV10, PBEsol, RPBE and LDA, with the dataset Cu (made for PBE), a cutoff of 400 eV and 0.3 eV of first-order Methfessel–Paxton smearing, from which the energies are extrapolated to none. In rVV10, b is 11.95. PBEsol relaxed the atoms, keeping their symmetry, until no force passed 0.006 eV/Å, with rough real-space projectors and at least 12 k-points in the whole zone. Each method's energy is a single point on that structure, stretched to the method's own bulk lattice, on at least 54 k-points in PBEsol and as dense a mesh in the others. Each slab's energy includes a small correction for the truncation of its Ewald sum. The runs have no spin. There is no spin–orbit, zero-point or thermal term. No reconstruction was tried, though some real faces and edges have one.", "definitions": "At a kink a step moves sideways by one row of atoms. Its energy is that of a vicinal face with regularly kinked steps, less that of its terraces, from flat slabs, and less that of the same length of straight step, from a vicinal face with nearly the same terraces' width and thickness. It includes the kinks' interaction at this spacing. The distance between thermal kinks is an estimate for independent single kinks with no vibrational entropy: a × (1 + exp(ε/kT)/2), where a is the spacing of the edge's atoms and ε is the kink's energy. Each slab was cut from the bulk crystal with a centre of inversion, so that its two faces are alike, and no atom is held. Lengths are in Å, and atoms are listed from the outermost in. Neighbours are those within 3.03 Å as cut. An atom's move and the mean change in its distances to them are from the slab as cut. Its d centre is the mean energy of its filled d states, relative to the Fermi level.", "kink_energy_meV": {"r²SCAN+rVV10": 138, "PBEsol": 140, "RPBE": 105, "LDA": 150}, "changes_in_PBEsol's_kink_energy_in_numerical_checks": {"slabs about 9.5 Å thick in place of 12.5": "+1 meV (1%)", "a k-mesh about 1.25 times as coarse each way": "-39 meV (28%)", "slabs about 18 Å thick in place of 12.5": "+15 meV (11%)", "a k-mesh about 1.54 times as dense each way": "-7 meV (5%)"}, "mean_distance_between_thermal_kinks_nm": {"25 °C": {"r²SCAN+rVV10": 28.0, "PBEsol": 29.0, "RPBE": 7.8, "LDA": 44.0}, "200 °C": {"r²SCAN+rVV10": 4.0, "PBEsol": 4.1, "RPBE": 1.9, "LDA": 5.3}, "400 °C": {"r²SCAN+rVV10": 1.6, "PBEsol": 1.7, "RPBE": 1.0, "LDA": 1.9}}, "straight_step's_energy_at_this_thickness_meV_per_period": {"r²SCAN+rVV10": 183, "PBEsol": 171, "RPBE": 126, "LDA": 180}, "in_PBEsol": {"kinked_slabs": [{"kinks'_spacing_ang": 7.6, "terraces'_mean_width_ang": 9.3, "missing_neighbours_per_kink_beyond_the_straight_step's": 1.0, "fall_in_the_kink's_energy_by_relaxation_meV": 16, "face": "(11 -2 1)", "atoms": {"Cu": 77}, "thickness_in_the_terrace's_layers": 7.0, "cell_ang": [[7.982, 0.0, 0.0], [1.596, 8.959, 0.0], [0.0, 0.0, 24.1]], "upper_face's_atoms_that_lack_neighbours": ["Cu at 8.00 2.78 17.94; 6 neighbours; moved by +0.02 -0.06 -0.15; bonds -2.8%; d centre -2.33 eV", "Cu at 2.39 2.02 17.80; 7 neighbours; moved by -0.01 -0.04 -0.13; bonds -2.1%; d centre -2.41 eV", "Cu at 4.78 1.25 17.67; 7 neighbours; moved by -0.01 -0.03 -0.11; bonds -1.7%; d centre -2.38 eV", "Cu at 7.18 0.48 17.53; 8 neighbours; moved by -0.01 -0.01 -0.08; bonds -1.1%; d centre -2.48 eV", "Cu at 3.19 8.67 17.39; 8 neighbours; moved by +0.00 -0.01 -0.07; bonds -1.0%; d centre -2.46 eV", "Cu at 5.59 7.89 17.24; 8 neighbours; moved by +0.00 +0.00 -0.06; bonds -0.9%; d centre -2.45 eV", "Cu at 7.98 7.11 17.09; 8 neighbours; moved by +0.00 +0.00 -0.05; bonds -0.9%; d centre -2.46 eV", "Cu at 2.40 6.35 16.94; 8 neighbours; moved by +0.00 +0.02 -0.03; bonds -1.0%; d centre -2.46 eV", "Cu at 4.79 5.57 16.79; 8 neighbours; moved by +0.00 +0.02 -0.03; bonds -1.0%; d centre -2.45 eV", "Cu at 7.18 4.77 16.68; 9 neighbours; moved by -0.01 +0.01 +0.02; bonds -0.2%; d centre -2.55 eV", "Cu at 1.60 4.02 16.56; 10 neighbours; moved by +0.01 +0.04 +0.05; bonds -0.1%; d centre -2.68 eV", "Cu at 3.99 3.24 16.39; 10 neighbours; moved by +0.00 +0.04 +0.04; bonds -0.2%; d centre -2.68 eV", "Cu at 6.35 2.45 16.21; 11 neighbours; moved by -0.04 +0.03 +0.02; bonds -0.4%; d centre -2.83 eV"]}], "straight_slab": {"terraces'_width_ang": 8.8, "face": "(7 -1 1)", "atoms": {"Cu": 25}, "thickness_in_the_terrace's_layers": 7.1, "cell_ang": [[2.524, 0.0, 0.0], [1.262, 9.013, 0.0], [0.0, 0.0, 24.0]], "upper_face's_atoms_that_lack_neighbours": ["Cu at 1.26 2.61 17.88; 7 neighbours; moved by +0.00 -0.04 -0.12; bonds -1.9%; d centre -2.40 eV", "Cu at 1.26 0.17 17.44; 8 neighbours; moved by +0.00 -0.01 -0.06; bonds -1.0%; d centre -2.45 eV", "Cu at 2.52 6.73 16.97; 8 neighbours; moved by +0.00 +0.02 -0.03; bonds -1.0%; d centre -2.44 eV", "Cu at 2.52 4.28 16.56; 10 neighbours; moved by +0.00 +0.03 +0.06; bonds +0.0%; d centre -2.66 eV"]}}, "bulk_lattices_ang": {"r²SCAN+rVV10": {"a": 3.571}, "PBEsol": {"a": 3.57}, "RPBE": {"a": 3.677}, "LDA": {"a": 3.528}}, "doubts": ["Some of these results are doubtful; see the notes after them."], "notes_on_the_results": {"doubts": ["A numerical check moves PBEsol's 140 meV by 15 meV, so the values may be off by about as much."]}, "run_times": ["r²SCAN+rVV10 fit of a bulk lattice, in VASP (1 atoms): 269 s on 16 vCPUs (AMD EPYC).", "PBEsol fit of a bulk lattice, in VASP (1 atoms): 50 s on 16 vCPUs (AMD EPYC).", "RPBE fit of a bulk lattice, in VASP (1 atoms): 55 s on 16 vCPUs (AMD EPYC).", "LDA fit of a bulk lattice, in VASP (1 atoms): 34 s on 16 vCPUs (AMD EPYC).", "PBEsol relaxation of a slab, in VASP, 14 runs (4 to 25 atoms): 52 to 843 s each on 16 vCPUs (AMD EPYC).", "r²SCAN+rVV10 single point of a slab, in VASP, 13 runs (4 to 25 atoms): 203 to 1,679 s each on 16 vCPUs (AMD EPYC, Intel Xeon).", "PBEsol relaxation of a slab, in VASP, 4 runs (35 to 111 atoms): 469 to 4,943 s each on 32 vCPUs (AMD EPYC).", "r²SCAN+rVV10 single point of a slab, in VASP (77 atoms): 4,738 s on 32 vCPUs (AMD EPYC).", "PBEsol single point of a slab, in VASP, 16 runs (4 to 25 atoms): 69 to 2,375 s each on 16 vCPUs (AMD EPYC).", "PBEsol single point of a slab, in VASP, 6 runs (35 to 111 atoms): 784 to 14,223 s each on 32 vCPUs (AMD EPYC, Intel Xeon).", "RPBE single point of a slab, in VASP, 13 runs (4 to 25 atoms): 66 to 1,073 s each on 16 vCPUs (AMD EPYC).", "RPBE single point of a slab, in VASP (77 atoms): 5,136 s on 32 vCPUs (AMD EPYC).", "LDA single point of a slab, in VASP, 13 runs (4 to 25 atoms): 57 to 1,353 s each on 16 vCPUs (AMD EPYC).", "LDA single point of a slab, in VASP (77 atoms): 5,661 s on 32 vCPUs (Intel Xeon)."]}